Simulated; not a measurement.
{"formula": "Rb2Pt(IO3)6", "space_group": "R-3", "property": "lattice thermal conductivity", "of": {"temperature_K": 300}, "method": {"name": "the phonons' Boltzmann equation with three-phonon, four-phonon and isotope scattering, and wave-like tunnelling between branches, on forces from r²SCAN", "program": "The DFT code, phono3py 4.13 and FourPhonon 1.3, with our own scripts for the force constants", "known_error": "In our test of r²SCAN near 300 K on 44 crystals that are bonded in three dimensions, it lay typically 13% above single crystals' measured values and 50% above polycrystals', and one in ten was off by a factor of 2."}, "notes": ["The crystal is taken as perfectly ordered, and any mixing of its elements on one kind of site, as in a solid solution, would usually lower the conductivity, and greatly if their masses differ widely.", "The conductivity is a mean over directions, for the perfect lattice as it is at 0 K, whether or not that survives to this temperature.", "The force constants were fitted to the forces in 52 randomly displaced supercells, with Born charges found by perturbation theory with r²SCAN.", "The strongest bonds set the cubic forces' share, which says little of a loosely held atom.", "The carriers' medians are weighted by the heat that each mode carries, and that of the free path needn't be the product of the other two. These medians follow whichever modes still carry the heat, so more scattering can raise them.", "Branches are counted from the lowest at each wavevector.", "The phonons' mesh has 375 wavevectors, and a listed mode's share of the heat is that of all its equivalent wavevectors together. The modes nearest Γ also stand for the longer waves that the mesh misses, so their shares, and those of the lowest frequencies, depend on the mesh.", "Tunnelling between branches is in the conductivity, and is left out of the shares of the heat and of the medians.", "An element's sites are numbered in the order in which the structure lists them.", "Wavevectors q are in the reciprocal axes of the conventional cell.", "The values leave out spin–orbit coupling.", "The remaining notes are on the crystal's structure and ground state.", "In our tests on compounds of Rh, Ir, Pd, Pt or Au with oxygen or a halogen, the gap in r²SCAN was typically 30 to 50% narrower than HSE06's, which may itself be too wide.", "With spin–orbit coupling a gap in r²SCAN is usually too narrow, so it needn't be nearer the real one than the gap without."], "values": {"conductivity_W_per_m_K": 1.4, "conductivity_by_axis_W_per_m_K": {"a": 1.4, "b": 1.4, "c": 1.3}, "isotopically_pure_conductivity_W_per_m_K": 1.4, "conductivity_in_100_nm_grains_W_per_m_K": 1.1, "conductivity_by_axis_within_one_100_nm_grain_W_per_m_K": {"a": 1.1, "b": 1.1, "c": 1.1}, "frequency_below_which_heat_is_carried_in_100_nm_grains_cm-1": {"50%": 38, "90%": 169}, "percent_of_heat_by_the_lowest_three_branches_in_100_nm_grains": 62, "lattice_thermal_diffusivity_mm2_per_s": 0.67, "isochoric_heat_capacity_MJ_per_m3_K": 2.02, "heat_carriers": {"median_free_path_nm": 16, "median_speed_km_per_s": 1.8, "median_lifetime_ps": 8.0, "percent_of_heat_capacity_that_carries_half_the_heat": 0.76}, "frequency_below_which_heat_is_carried_cm-1": {"50%": 34, "90%": 131}, "percent_of_heat_by_frequency_cm-1": {"0 to 50": 69, "50 to 100": 16, "100 to 150": 6, "150 to 200": 3, "200 to 250": 1, "250 to 300": 1, "over 300": 4}, "percent_of_heat_by_branch": {"1": 23, "2": 27, "3": 19, "4": 1, "5": 2, "6": 2, "7 to 81": 25}, "modes_that_carry_the_most_heat": [{"branch": 3, "at": "q = (1/5, 0, 0)", "equivalent_wavevectors": 6, "frequency_cm-1": 22, "speed_km_per_s": 3.2, "lifetime_ps": 24, "percent_of_heat": 6.8}, {"branch": 2, "at": "q = (1/5, 0, 0)", "equivalent_wavevectors": 6, "frequency_cm-1": 15, "speed_km_per_s": 2.1, "lifetime_ps": 42, "percent_of_heat": 5.3}, {"branch": 1, "at": "q = (1/5, 0, 0)", "equivalent_wavevectors": 6, "frequency_cm-1": 12, "speed_km_per_s": 1.9, "lifetime_ps": 32, "percent_of_heat": 3.0}, {"branch": 2, "at": "q = (0, 1/5, 1/5)", "equivalent_wavevectors": 6, "frequency_cm-1": 19, "speed_km_per_s": 2.0, "lifetime_ps": 29, "percent_of_heat": 2.8}, {"branch": 3, "at": "q = (1/5, 0, 1/5)", "equivalent_wavevectors": 6, "frequency_cm-1": 27, "speed_km_per_s": 2.9, "lifetime_ps": 13, "percent_of_heat": 2.4}, {"branch": 1, "at": "q = (1/5, 0, 1/5)", "equivalent_wavevectors": 6, "frequency_cm-1": 18, "speed_km_per_s": 2.1, "lifetime_ps": 24, "percent_of_heat": 2.3}, {"branch": 3, "at": "q = (0, 1/5, 1/5)", "equivalent_wavevectors": 6, "frequency_cm-1": 28, "speed_km_per_s": 3.0, "lifetime_ps": 12, "percent_of_heat": 2.3}, {"branch": 2, "at": "q = (1/5, 0, 1/5)", "equivalent_wavevectors": 6, "frequency_cm-1": 19, "speed_km_per_s": 2.1, "lifetime_ps": 22, "percent_of_heat": 2.2}], "heat_capacity_weighted_anharmonic_linewidth_percent_of_frequency": 2.7, "cubic_forces_at_classical_thermal_displacements_percent_of_harmonic": 16, "four_phonon_percent_of_heat_carrying_phonons_scattering": 10, "tunnelling_percent_of_conductivity": 23}, "structure": {"cell": {"a": 11.43, "c": 11.498}, "sites": [["Rb", "6c", 0, 0, 0.3326], ["Pt", "3a", 0, 0, 0], ["I", "18f", 0.0226, 0.4125, 0.7744], ["O", "18f", 0.0467, 0.5711, 0.3617], ["O", "18f", 0.0624, 0.5361, 0.1234], ["O", "18f", 0.0757, 0.9162, 0.1072]], "relaxed_in": "r²SCAN", "starting_structure": "a calculated one from the Materials Cloud three-dimensional crystals database, as copied in the data set Massive Atomic Diversity"}, "ground_state": {"method": "r²SCAN", "program": "dft", "energy_above_hull_meV_per_atom": 0, "magnetic_order": "none"}, "notes_on_the_results": {"notes": ["The conductivity would be 10% higher without four-phonon scattering, and unchanged in the relaxation-time approximation.", "Our own correction for the longest sound waves, which phono3py's mesh samples poorly, gives 11% of the conductivity.", "The grains' walls are taken to scatter every phonon. The conductivity in grains includes 0.31 W/(m K) of tunnelling, which was calculated again with the walls' scattering added to the modes' widths. The values by axis within one grain include tunnelling.", "Tunnelling isn't calculated again for the mean values without four-phonon scattering and with one isotope of each element, but is held at 0.31 W/(m K).", "By the fitted force constants, the lowest optical mode at Γ is 51 cm⁻¹, moving the atoms mostly perpendicular to c, with 70% of its kinetic energy on I and 30% on O (18% on O3); and the lowest mode of the waves that double the cell, at q = (1/2, 0, 1/2), is 37 cm⁻¹, moving the atoms mostly perpendicular to c, with 49% of its kinetic energy on I, 20% on O, 19% on Pt and 12% on Rb. Under 40 cm⁻¹ the fit can be off by tens of cm⁻¹, and can hide a weak instability. A mode can be low because its atoms are heavy, so these shares needn't show which atom is held most loosely.", "A separate calculation of its harmonic spectrum, by frozen waves, found no imaginary mode at its own wavevectors."]}, "run_times": {"this_property": ["Drawing of randomly displaced supercells: 2 s on 4 vCPUs (AMD EPYC).", "r²SCAN single point, 56 runs: from 12 s (81 atoms, 4 k-points) to 96 s (135 atoms, 2×2×2 k-mesh) on 16 vCPUs (AMD EPYC), summing to 24 min.", "r²SCAN DFPT permittivity and Born charges with their ground state (27 atoms, 54 k-points, further k-points of its own for the field's response): 17 s on 16 vCPUs (AMD EPYC).", "phono3py and FourPhonon, phonon Boltzmann transport with three-phonon scattering and randomly sampled four-phonon processes, after a fit of force constants to given forces (27 atoms, 375 three-phonon q-points): 6.5 min on 16 vCPUs (AMD EPYC).", "Together these used 8.2 vCPU-hours."]}}